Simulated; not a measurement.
{"formula": "CuMnGaO4", "space_group": "P4_122", "property": "magnetic ordering temperature, exchange couplings and magnons", "method": {"name": "r²SCAN+U (U = 3 eV on Cu and 1.7 eV on Mn) fit to collinear orders' energies, with a classical Monte Carlo", "program": "The DFT code and UppASD 6.0.2", "known_error": "On oxides and fluorides with a U it was mostly too low, and came within a quarter of the measured ordering temperature for 7 of 9 in our first test but only 1 of 11 in a second, where it gave 0.1 to 2 times the measured one, and it was far too high for a ferromagnetic iodide."}, "notes": ["The couplings are from the energies of collinear orders, with the relaxed crystal held. 18 runs were made, in cells of up to 56 atoms. The k-meshes have 32 to 64 points.", "The Curie–Weiss temperature is much rougher than an ordering temperature, and can have the wrong sign where couplings compete.", "A coupling's neighbours are the number of such pairs that an atom of its first site has, on average.", "With the same couplings, quantum spins S would have mean-field and Curie–Weiss temperatures (S + 1)/S times as large as these classical ones.", "With a U the couplings and magnons may still be too strong. Classical spins order too low, which can hide that in the temperature.", "The remaining notes are on the crystal's structure and ground state.", "In our tests on oxides, the gap in r²SCAN with a U missed measured ones by 0.5 eV on average, and was about as often too wide as too narrow.", "r²SCAN+U can choose the wrong magnetic order, or give one to a crystal that really has none."], "structure": {"cell": {"a": 5.889, "c": 8.317}, "sites": [["Cu", "4c", 0.2502, 0.2502, 0.375], ["Mn", "4a", 0, 0.2478, 0], ["Ga", "4b", 0.5, 0.2497, 0], ["O", "8d", 0.0245, 0.2438, 0.7673], ["O", "8d", 0.2438, 0.4671, 0.9878]], "relaxed_in": "r²SCAN+U (U = 3 eV on Cu and 1.7 eV on Mn)", "starting_structure": "a calculated one from the Open Quantum Materials Database"}, "values": {"curie_temperature_K": 108, "mean_field_temperature_K": 189, "curie_weiss_temperature_K": 189, "model_keeps_the_order": true, "magnon_bandwidth_meV": 57, "spin_wave_stiffness_meV_Å2": 70, "exchange_stiffness_pJ_per_m": 1.2, "mean_spins_with_what_they_induce_μB": {"Mn": 3.0}, "chief_couplings": [{"pair": "Mn–Mn", "distance_Å": 2.93, "neighbours": 2, "J_meV": 17.8}, {"pair": "Mn–Mn", "distance_Å": 5.08, "neighbours": 2, "J_meV": 1.5}, {"pair": "Mn–Mn", "distance_Å": 5.11, "neighbours": 2, "J_meV": 0.8}, {"pair": "Mn–Mn", "distance_Å": 5.11, "neighbours": 4, "J_meV": 0.7}, {"pair": "Mn–Mn", "distance_Å": 5.89, "neighbours": 2, "J_meV": 0.6}, {"pair": "Mn–Mn", "distance_Å": 5.89, "neighbours": 2, "J_meV": 0.48}, {"pair": "Mn–Mn", "distance_Å": 6.57, "neighbours": 2, "J_meV": 0.7}, {"pair": "Mn–Mn", "distance_Å": 6.6, "neighbours": 2, "J_meV": 1.2}]}, "measured": ["Measured on CuGaMnO4 (spinel, Fd-3m): Curie-Weiss temperature -63 K."], "ground_state": {"method": "r²SCAN+U", "program": "dft", "energy_above_hull_meV_per_atom": 36, "magnetic_order": "ferromagnetic"}, "notes_on_the_results": {"notes": ["They are fitted to E = −Σ J e·e over pairs of unit vectors, so a positive J favours parallel spins. There are 8 couplings, out to 6.6 Å, which take in those of longer bonds. The fit misses the energies by 0.06 meV per spin, where those energies span 43 meV per spin.", "All of one atom's couplings add up to: Mn +48.8 meV.", "In the model this order is stable against every small turn, so no spiral, canting or other order lies lower.", "The magnons are from linear spin-wave theory without anisotropy. Their stiffness is the geometric mean of three principal values that run from 58 to 100 meV Å²."]}, "run_times": {"this_property": ["r²SCAN+U single point, 17 runs (spin-polarised): from 15 s (28 atoms, 64 k-points) to 93 s (56 atoms, 36 k-points) on 16 vCPUs, summing to 13 min.", "r²SCAN+U single point (28 atoms, 64 k-points, spin-polarised): 85 s on 4 vCPUs (Intel Xeon).", "UppASD, classical Heisenberg Monte Carlo temperature scan with the model's ground state and spin waves (4 spins and 36 couplings per cell, supercells of some thousands of spins): 21 s on 16 vCPUs (AMD EPYC).", "Together these used 3.7 vCPU-hours."]}}